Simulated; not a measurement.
{"formula": "TiC", "space_group": "Fm-3m", "property": "lattice thermal conductivity", "of": {"temperature_K": 600}, "method": {"name": "the phonons' Boltzmann equation with three-phonon, four-phonon and isotope scattering but none by electrons, and wave-like tunnelling between branches, on forces from r²SCAN", "program": "The DFT code, phono3py 4.13 and FourPhonon 1.3, with our own scripts for the force constants", "known_error": "In our test on six metals, against the lattice's part in published calculations that have the electrons' scattering, three came within 15% and three were about 2 to 4 times too high, and four carbides and nitrides that we checked for their high values were 4 to 9 times too high."}, "notes": ["The conductivity is a mean over directions, for the perfect lattice as it is at 0 K, whether or not that survives to this temperature.", "The force constants were fitted to the forces in 72 randomly displaced supercells, without the long-range forces of Born charges, which need a gap.", "In r²SCAN the crystal has no gap, or one of under 0.1 eV. Heat that electrons carry, which is most of a good metal's, is left out, and so is their scattering of phonons. In our test, InAs, InSb and black phosphorus, whose calculated gaps are under 0.1 eV, came within 13% of their measured conductivities. Cu, TiC and θ-TaN came within 15% of the lattice's part in published calculations that have that scattering, but W was 4 times as high. Al was about 2 to 3.5 times as high as published even without it.", "The strongest bonds set the cubic forces' share, which says little of a loosely held atom.", "The carriers' medians are weighted by the heat that each mode carries, and that of the free path needn't be the product of the other two. These medians follow whichever modes still carry the heat, so more scattering can raise them.", "Branches are counted from the lowest at each wavevector.", "The phonons' mesh has 9,261 wavevectors, and a listed mode's share of the heat is that of all its equivalent wavevectors together. The modes nearest Γ also stand for the longer waves that the mesh misses, so their shares, and those of the lowest frequencies, depend on the mesh.", "The grains' walls are taken to scatter every phonon.", "The heat capacity and the diffusivity too are the vibrations' alone.", "The supercells' electrons are smeared by 0.2 eV, which weakens any anomaly that comes from the Fermi surface.", "Wavevectors q are in the reciprocal axes of the conventional cell."], "structure": {"cell": {"a": 4.328}, "sites": [["Ti", "4a", 0, 0, 0], ["C", "4b", 0.5, 0.5, 0.5]], "relaxed_in": "r²SCAN", "starting_structure": "a measured one from the Crystallography Open Database"}, "values": {"conductivity_W_per_m_K": 34, "isotopically_pure_conductivity_W_per_m_K": 35, "conductivity_in_100_nm_grains_W_per_m_K": 25, "lattice_thermal_diffusivity_mm2_per_s": 9.2, "isochoric_heat_capacity_MJ_per_m3_K": 3.68, "heat_carriers": {"median_free_path_nm": 23, "median_speed_km_per_s": 5.0, "median_lifetime_ps": 4.4, "percent_of_heat_capacity_that_carries_half_the_heat": 4.2}, "frequency_below_which_heat_is_carried_cm-1": {"50%": 217, "90%": 527}, "percent_of_heat_by_frequency_cm-1": {"0 to 100": 17, "100 to 200": 23, "200 to 300": 34, "300 to 400": 14, "400 to 500": 1, "500 to 600": 6, "over 600": 5}, "percent_of_heat_by_branch": {"1": 18, "2": 37, "3": 35, "4": 2, "5": 3, "6": 6}, "modes_that_carry_the_most_heat": [{"branch": 3, "at": "q = (1/21, 1/21, 1/21)", "equivalent_wavevectors": 8, "frequency_cm-1": 65, "speed_km_per_s": 10, "lifetime_ps": 47, "percent_of_heat": 4.5}, {"branch": 3, "at": "q = (5/21, 1/7, 1/21)", "equivalent_wavevectors": 48, "frequency_cm-1": 208, "speed_km_per_s": 8.6, "lifetime_ps": 5.6, "percent_of_heat": 1.5}, {"branch": 2, "at": "q = (2/21, 0, 0)", "equivalent_wavevectors": 6, "frequency_cm-1": 45, "speed_km_per_s": 6.1, "lifetime_ps": 57, "percent_of_heat": 1.4}, {"branch": 1, "at": "q = (2/21, 0, 0)", "equivalent_wavevectors": 6, "frequency_cm-1": 45, "speed_km_per_s": 6.1, "lifetime_ps": 57, "percent_of_heat": 1.4}, {"branch": 3, "at": "q = (2/21, 2/21, 0)", "equivalent_wavevectors": 12, "frequency_cm-1": 105, "speed_km_per_s": 9.8, "lifetime_ps": 12, "percent_of_heat": 1.2}, {"branch": 3, "at": "q = (4/21, 4/21, 2/21)", "equivalent_wavevectors": 24, "frequency_cm-1": 214, "speed_km_per_s": 8.9, "lifetime_ps": 8.8, "percent_of_heat": 1.2}, {"branch": 3, "at": "q = (2/21, 0, 0)", "equivalent_wavevectors": 6, "frequency_cm-1": 74, "speed_km_per_s": 9.8, "lifetime_ps": 19, "percent_of_heat": 1.2}, {"branch": 3, "at": "q = (1/7, 1/7, 1/21)", "equivalent_wavevectors": 24, "frequency_cm-1": 158, "speed_km_per_s": 9.3, "lifetime_ps": 7.0, "percent_of_heat": 1.1}], "heat_capacity_weighted_anharmonic_linewidth_percent_of_frequency": 1.0, "cubic_forces_at_classical_thermal_displacements_percent_of_harmonic": 13, "four_phonon_percent_of_heat_carrying_phonons_scattering": 6, "tunnelling_percent_of_conductivity": 0}, "ground_state": {"method": "r²SCAN", "program": "dft", "energy_above_hull_meV_per_atom": 0, "magnetic_order": "none"}, "notes_on_the_results": {"notes": ["The conductivity would be 8% higher without four-phonon scattering, and 6% lower in the relaxation-time approximation.", "Our own correction for the longest sound waves, which phono3py's mesh samples poorly, gives 5% of the conductivity.", "A separate calculation of its harmonic spectrum, by frozen waves, found no imaginary mode at its own wavevectors."]}, "run_times": {"this_property": ["Drawing of randomly displaced supercells: 1 s on 4 vCPUs (Intel Xeon).", "r²SCAN single point, 67 runs: from 14 s (18 atoms, 96 k-points) to 73 s (30 atoms, 140 k-points) on 4 vCPUs, summing to 41 min.", "r²SCAN single point, 9 runs: from 2 s (24 atoms, 75 k-points) to 4 s (30 atoms, 140 k-points) on one H100 GPU, summing to 29 s.", "phono3py and FourPhonon, phonon Boltzmann transport with three-phonon scattering and randomly sampled four-phonon processes, after a fit of force constants to given forces (2 atoms, 9,261 three-phonon q-points): 2.0 min on 16 vCPUs (AMD EPYC).", "Together these used 3.3 vCPU-hours and 29 s of an H100."]}}